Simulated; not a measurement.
{"formula": "TlPbGaF6", "space_group": "P312", "property": "spin–orbit splittings at the band edges", "method": {"name": "r²SCAN with spin–orbit coupling", "program": "dft", "known_error": "In our tests on 11 semiconductors with no atom heavier than tellurium, r²SCAN's split-off energies were typically 5% under the measured ones (in Carrier and Wei, arXiv:cond-mat/0403409), while its gaps are usually too narrow, and its spin splittings have had only one test against measurement (Sakano et al., arXiv:1205.3005)."}, "notes": ["The bands, and so the gap, were made self-consistent with spin–orbit coupling, with no atom moved.", "Coordinates of k are in the reciprocal axes of the conventional cell.", "The remaining notes are on the crystal's structure and ground state.", "Without spin–orbit coupling, the gap in r²SCAN of a halide of Tl or Pb is typically about 10% too narrow.", "With spin–orbit coupling a gap in r²SCAN is usually too narrow, so it needn't be nearer the real one than the gap without."], "structure": {"cell": {"a": 5.987, "c": 5.46}, "sites": [["Tl", "1a", 0, 0, 0], ["Pb", "1d", "1/3", "2/3", 0.5], ["Ga", "1f", "2/3", "1/3", 0.5], ["F", "6l", 0.409, 0.0663, 0.6973]], "relaxed_in": "r²SCAN", "starting_structure": "a calculated one from the Alexandria database"}, "values": {"r²SCAN_gap_without_the_coupling_eV": 4.64, "r²SCAN_gap_with_the_coupling_eV": 4.3, "valence_top_at": "Γ", "conduction_bottom_at": "near k = (0.44, 0.12, 0.44)", "valence_spin_splitting_meV": 0, "valence_spin_splitting_coefficient_α_eV_Å": "under 0.05", "conduction_spin_splitting_meV": 65, "conduction_spin_splitting_coefficient_α_eV_Å": 0.37}, "ground_state": {"method": "r²SCAN", "program": "dft", "energy_above_hull_meV_per_atom": 65, "magnetic_order": "none"}, "notes_on_the_results": {"notes": ["Without the coupling, neither edge is a threefold level that lies clear of the other bands, so no split-off energy is given.", "Spins at the valence edge: the band's two branches lie within 1 meV of each other. Near Γ they have no splitting that is linear in k, or one with a coefficient under 0.05 eV Å. The fit gives about 0.016, which is too small to be resolved here.", "Spins at the conduction edge: the band's two branches lie 65 meV apart. The edge lies 0.150 Å⁻¹ from L, where time reversal makes them meet, and 22 meV lower than the band there. Near L they part by 2αk, with a linear coefficient α of 0.37 eV Å along [0 1 −3], 0.22 along [2 1 0], and 0.05 at right angles to both. The edge's offset is partly in a direction with less splitting, and parts the levels only as 0.110 Å⁻¹ would at the largest α. The spins mix Rashba's pattern with a radial one. Their component along any one axis makes up at most 75% of their squared length, with each direction of k weighted by its splitting squared. The points that are equivalent to it, or nearly, have other axes, and over them all the share is 48%. Rashba's pattern makes up 22% of the spins' squared length, with the same weights."]}, "run_times": {"this_property": ["r²SCAN+SOC single point with band energies (9 atoms, 80 k-points, with a search for the band edges over many further k-points): 17 s on 16 vCPUs (Intel Xeon)."]}}